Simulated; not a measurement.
{"series": "Core levels after adsorption of trimethylsilyl compounds, Me3SiX, on bare Si₀.₅Ge₀.₅(100), with buckled dimers (p(2×2))", "what_changes": "the group X", "about": "These values are gathered from the members' own records, and the series may have further members that aren't given here. A pair of members is compared in the methods that have both. The methods disagree on it if two put it in opposite orders, each by more than any stated margin, and it's otherwise too close to tell if one is within that margin. Signs are counted likewise. A percentage is null where the mean size is within the margin. Agreement between methods doesn't show that they're right.", "quantities": [{"quantity": "Si 2p3/2 binding energy from the clean face's vacuum level, in eV", "methods_and_checks": ["Plane-wave PAW DFT in VASP 6.6.1, as the difference of total energies with and without a core hole, corrected on a surface for the hole's periodic images. Each functional takes the same structure, which r²SCAN+rVV10 in our DFT code relaxed, mostly from a learned potential's proposal. Each element's binding energies are tied to one measured line, so the functionals' agreement on their size shows little, and it's their changes between members that test them. The runs have a frozen core, and on our test molecules r²SCAN's 2p shifts of Al, Si, P and S were on average 6 to 7% larger than all-electron PySCF's, by up to 0.6 eV, and some metals' were off by as large a share or more. A small shift whose initial- and final-state parts nearly cancel can be off by a larger one. A member with unlike atoms of an element gives the sort that its note names. Unless the quantity names an element, that atom can be of another element from one member to the next, as the one that binds comes first. Outside metals each face has its own zero, its vacuum level, so a change of binding energy between faces includes that of their potentials, and spectra wouldn't show it as it stands. Members can differ in their site and coverage, and their own records have the known errors."], "members": [{"member": "SiHMe3", "note": "2p3/2 of Si in SiHMe3, bonded to H and 3 C; its own record has a doubt; its sort is unchecked against measurements. Its energy was slow to settle, probably as electrons drifted into a level that the hole pulls down, so every functional's value may include some or all of that transfer.", "HSE06": 105.91, "PBEsol": 105.7}, {"member": "SiMe3Cl", "note": "2p3/2 of Si in SiMe3Cl, bonded to 3 C and Cl; its sort is unchecked against measurements", "r²SCAN": 106.78, "HSE06": 106.81, "PBEsol": 106.63}, {"member": "SiMe3(NMe2)", "note": "2p3/2 of Si in SiMe3(NMe2), bonded to 3 C and N; its sort is unchecked against measurements", "r²SCAN": 106.6, "HSE06": 106.6, "PBEsol": 106.49}, {"member": "SiMe3(NHSiMe3)", "note": "2p3/2 of Si in SiMe3(NHSiMe3), bonded to 3 C and N; its sort is unchecked against measurements", "r²SCAN": 106.53, "HSE06": 106.52, "PBEsol": 106.4}]}, {"quantity": "shift of the named atom's line from the free molecule's, in eV", "methods_and_checks": ["Plane-wave PAW DFT in VASP 6.6.1, as the difference of total energies with and without a core hole, corrected on a surface for the hole's periodic images. Each functional takes the same structure, which r²SCAN+rVV10 in our DFT code relaxed, mostly from a learned potential's proposal. Each element's binding energies are tied to one measured line, so the functionals' agreement on their size shows little, and it's their changes between members that test them. The runs have a frozen core, and on our test molecules r²SCAN's 2p shifts of Al, Si, P and S were on average 6 to 7% larger than all-electron PySCF's, by up to 0.6 eV, and some metals' were off by as large a share or more. A small shift whose initial- and final-state parts nearly cancel can be off by a larger one. A member with unlike atoms of an element gives the sort that its note names. Unless the quantity names an element, that atom can be of another element from one member to the next, as the one that binds comes first. Outside metals each face has its own zero, its vacuum level, so a change of binding energy between faces includes that of their potentials, and spectra wouldn't show it as it stands. Members can differ in their site and coverage, and their own records have the known errors."], "members": [{"member": "SiHMe3", "note": "2p3/2 of Si in SiHMe3, bonded to H and 3 C; counted from free SiHMe3's Si bonded to H and 3 C; its own record has a doubt; its sort is unchecked against measurements. Its energy was slow to settle, probably as electrons drifted into a level that the hole pulls down, so every functional's value may include some or all of that transfer.", "HSE06": -0.08, "PBEsol": -0.3}, {"member": "SiMe3Cl", "note": "2p3/2 of Si in SiMe3Cl, bonded to 3 C and Cl; counted from free SiMe3Cl's Si bonded to 3 C and Cl; its sort is unchecked against measurements", "r²SCAN": -0.13, "PBEsol": -0.26}, {"member": "SiMe3(NMe2)", "note": "2p3/2 of Si in SiMe3(NMe2), bonded to 3 C and N; counted from free SiMe3(NMe2)'s Si bonded to N and 3 C; its sort is unchecked against measurements", "r²SCAN": 0.75, "HSE06": 0.72, "PBEsol": 0.63}, {"member": "SiMe3(NHSiMe3)", "note": "2p3/2 of Si in SiMe3(NHSiMe3), bonded to 3 C and N; counted from free SiMe3(NHSiMe3)'s Si bonded to N and 3 C; its sort is unchecked against measurements", "r²SCAN": 0.64, "HSE06": 0.61, "PBEsol": 0.52}]}, {"quantity": "C 1s binding energy from the clean face's vacuum level, in eV", "methods_and_checks": ["Plane-wave PAW DFT in VASP 6.6.1, as the difference of total energies with and without a core hole, corrected on a surface for the hole's periodic images. Each functional takes the same structure, which r²SCAN+rVV10 in our DFT code relaxed, mostly from a learned potential's proposal. Each element's binding energies are tied to one measured line, so the functionals' agreement on their size shows little, and it's their changes between members that test them. The runs have a frozen core, and on our test molecules r²SCAN's 2p shifts of Al, Si, P and S were on average 6 to 7% larger than all-electron PySCF's, by up to 0.6 eV, and some metals' were off by as large a share or more. A small shift whose initial- and final-state parts nearly cancel can be off by a larger one. A member with unlike atoms of an element gives the sort that its note names. Unless the quantity names an element, that atom can be of another element from one member to the next, as the one that binds comes first. Outside metals each face has its own zero, its vacuum level, so a change of binding energy between faces includes that of their potentials, and spectra wouldn't show it as it stands. Members can differ in their site and coverage, and their own records have the known errors."], "members": [{"member": "SiHMe3", "note": "1s of C in SiHMe3, bonded to 3 H and Si; its sort is unchecked against measurements", "r²SCAN": 289.45, "HSE06": 289.46, "PBEsol": 289.41}, {"member": "SiMe3Cl", "note": "1s of C in SiMe3Cl, bonded to 3 H and Si; its sort is unchecked against measurements", "r²SCAN": 289.72, "HSE06": 289.71, "PBEsol": 289.67}, {"member": "SiMe3(NMe2)", "note": "1s of C in SiMe3(NMe2), bonded to 3 H and N; its sort is unchecked against measurements", "r²SCAN": 291.05, "HSE06": 291.03, "PBEsol": 290.92}, {"member": "SiMe3(NHSiMe3)", "note": "1s of C in SiMe3(NHSiMe3), bonded to 3 H and Si; its sort is unchecked against measurements", "r²SCAN": 289.74, "HSE06": 289.71, "PBEsol": 289.69}], "agreement": {"margin": 0.1, "all methods": {"on_each_member's_sign": {"agree": 4, "disagree": 0}, "on_each_pair's_order": {"agree": 5, "disagree": 0, "too_close_to_tell": 1}}, "HSE06 against r²SCAN": {"on_each_member's_sign": {"agree": 4, "disagree": 0}, "on_each_pair's_order": {"agree": 5, "disagree": 0, "too_close_to_tell": 1}, "mean_difference": -0.0125, "mean_absolute_difference_as_percent_of_the_mean_size": 0.0, "mean_absolute_difference_in_changes_between_members_as_percent_of_their_mean_size": 2.7}, "PBEsol against r²SCAN": {"on_each_member's_sign": {"agree": 4, "disagree": 0}, "on_each_pair's_order": {"agree": 5, "disagree": 0, "too_close_to_tell": 1}, "mean_difference": -0.0675, "mean_absolute_difference_as_percent_of_the_mean_size": 0.0, "mean_absolute_difference_in_changes_between_members_as_percent_of_their_mean_size": 5.6}}}, {"quantity": "shift from the substrate's own line, of a surface atom that the species has changed, in eV", "methods_and_checks": ["Plane-wave PAW DFT in VASP 6.6.1, as the difference of total energies with and without a core hole, corrected on a surface for the hole's periodic images. Each functional takes the same structure, which r²SCAN+rVV10 in our DFT code relaxed, mostly from a learned potential's proposal. Each element's binding energies are tied to one measured line, so the functionals' agreement on their size shows little, and it's their changes between members that test them. The runs have a frozen core, and on our test molecules r²SCAN's 2p shifts of Al, Si, P and S were on average 6 to 7% larger than all-electron PySCF's, by up to 0.6 eV, and some metals' were off by as large a share or more. A small shift whose initial- and final-state parts nearly cancel can be off by a larger one. A member with unlike atoms of an element gives the sort that its note names. Unless the quantity names an element, that atom can be of another element from one member to the next, as the one that binds comes first. Outside metals each face has its own zero, its vacuum level, so a change of binding energy between faces includes that of their potentials, and spectra wouldn't show it as it stands. Members can differ in their site and coverage, and their own records have the known errors."], "members": [{"member": "SiHMe3", "note": "2p3/2 of surface Si bonded to H, 2 Si and Ge; its sort is unchecked against measurements", "r²SCAN": 0.5, "HSE06": 0.6, "PBEsol": 0.44}, {"member": "SiMe3Cl", "note": "2p3/2 of surface Si bonded to Si and 2 Ge, and to Cl of the species; its sort is unchecked against measurements", "r²SCAN": 0.69, "HSE06": 0.81, "PBEsol": 0.62}, {"member": "SiMe3(NMe2)", "note": "2p3/2 of surface Si bonded to Si and 2 Ge, and to N of the species; its sort is unchecked against measurements", "r²SCAN": 0.7, "HSE06": 0.74, "PBEsol": 0.64}, {"member": "SiMe3(NHSiMe3)", "note": "2p3/2 of surface Si bonded to 3 Ge, and to N of the species; its sort is unchecked against measurements", "r²SCAN": 0.8, "HSE06": 0.83, "PBEsol": 0.74}], "agreement": {"margin": 0.1, "all methods": {"on_each_member's_sign": {"agree": 4, "disagree": 0}, "on_each_pair's_order": {"agree": 3, "disagree": 0, "too_close_to_tell": 3}}, "HSE06 against r²SCAN": {"on_each_member's_sign": {"agree": 4, "disagree": 0}, "on_each_pair's_order": {"agree": 3, "disagree": 0, "too_close_to_tell": 3}, "mean_difference": 0.0725, "mean_absolute_difference_as_percent_of_the_mean_size": 10.8, "mean_absolute_difference_in_changes_between_members_as_percent_of_their_mean_size": 36.3}, "PBEsol against r²SCAN": {"on_each_member's_sign": {"agree": 4, "disagree": 0}, "on_each_pair's_order": {"agree": 4, "disagree": 0, "too_close_to_tell": 2}, "mean_difference": -0.0625, "mean_absolute_difference_as_percent_of_the_mean_size": 9.3, "mean_absolute_difference_in_changes_between_members_as_percent_of_their_mean_size": 3.3}}}, {"quantity": "N 1s binding energy from the clean face's vacuum level, in eV", "methods_and_checks": ["Plane-wave PAW DFT in VASP 6.6.1, as the difference of total energies with and without a core hole, corrected on a surface for the hole's periodic images. Each functional takes the same structure, which r²SCAN+rVV10 in our DFT code relaxed, mostly from a learned potential's proposal. Each element's binding energies are tied to one measured line, so the functionals' agreement on their size shows little, and it's their changes between members that test them. The runs have a frozen core, and on our test molecules r²SCAN's 2p shifts of Al, Si, P and S were on average 6 to 7% larger than all-electron PySCF's, by up to 0.6 eV, and some metals' were off by as large a share or more. A small shift whose initial- and final-state parts nearly cancel can be off by a larger one. A member with unlike atoms of an element gives the sort that its note names. Unless the quantity names an element, that atom can be of another element from one member to the next, as the one that binds comes first. Outside metals each face has its own zero, its vacuum level, so a change of binding energy between faces includes that of their potentials, and spectra wouldn't show it as it stands. Members can differ in their site and coverage, and their own records have the known errors."], "members": [{"member": "SiMe3(NMe2)", "note": "1s of N in SiMe3(NMe2), bonded to 2 C and Si, and to Si of the surface; its sort is unchecked against measurements", "r²SCAN": 405.31, "HSE06": 405.34, "PBEsol": 405.31}, {"member": "SiMe3(NHSiMe3)", "note": "1s of N in SiMe3(NHSiMe3), bonded to H and 2 Si, and to Si of the surface; its sort is unchecked against measurements", "r²SCAN": 404.49, "HSE06": 404.49, "PBEsol": 404.41}], "agreement": {"margin": 0.1, "all methods": {"on_each_member's_sign": {"agree": 2, "disagree": 0}, "on_each_pair's_order": {"agree": 1, "disagree": 0}}, "HSE06 against r²SCAN": {"on_each_member's_sign": {"agree": 2, "disagree": 0}, "on_each_pair's_order": {"agree": 1, "disagree": 0}, "mean_difference": 0.015, "mean_absolute_difference_as_percent_of_the_mean_size": 0.0, "mean_absolute_difference_in_changes_between_members_as_percent_of_their_mean_size": 3.7}, "PBEsol against r²SCAN": {"on_each_member's_sign": {"agree": 2, "disagree": 0}, "on_each_pair's_order": {"agree": 1, "disagree": 0}, "mean_difference": -0.04, "mean_absolute_difference_as_percent_of_the_mean_size": 0.0, "mean_absolute_difference_in_changes_between_members_as_percent_of_their_mean_size": 9.8}}}]}